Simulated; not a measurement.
{"formula": "C14H8N2", "space_group": "P2_1/c", "property": "Bader charges", "method": {"name": "r²SCAN+rVV10, with Bader's analysis of the density", "program": "our DFT code", "known_error": "In our tests on over 100 crystals, our DFT code's and VASP's mean charges of an element differed by 0.01 e in the median, and by about 0.3 e at most, in perchlorates, where our DFT code's match a calculation with all the electrons."}, "notes": ["Sites are numbered by element in the order of the structure's list, and are given only where an element's atoms differ by 0.05 e or more.", "A Bader charge is not an oxidation state: in a salt it's usually smaller, and in an alloy it also counts how the atoms share the space.", "Our own script averages the atoms' charges, and gives any maximum of the density on a bond between two like atoms of a non-metal or metalloid to those atoms.", "The remaining notes are on the crystal's structure and ground state.", "In a crystal of molecules, the gap in r²SCAN+rVV10 was typically 35 to 45% narrower than by G₀W₀ in our tests."], "structure": {"cell": {"a": 3.688, "b": 7.965, "c": 15.222, "beta": 93.38}, "sites": [["C", "4e", 0.0411, 0.0421, 0.0401], ["C", "4e", 0.047, 0.7139, 0.4514], ["C", "4e", 0.0417, 0.2108, 0.6302], ["C", "4e", 0.212, 0.5447, 0.6121], ["C", "4e", 0.2188, 0.7008, 0.0252], ["C", "4e", 0.289, 0.047, 0.1894], ["C", "4e", 0.2987, 0.7183, 0.6027], ["H", "4e", 0.0235, 0.5791, 0.8597], ["H", "4e", 0.2841, 0.5689, 0.0183], ["H", "4e", 0.4276, 0.5154, 0.7454], ["H", "4e", 0.4335, 0.7187, 0.1588], ["N", "4e", 0.2054, 0.2088, 0.1984]], "relaxed_in": "r²SCAN+rVV10", "starting_structure": "a measured one from the Crystallography Open Database"}, "values": {"mean_charges_e": {"C": 0.15, "H": 0.06, "N": -1.3}, "charges_of_unlike_sites_e": {"C1": -0.01, "C2": -0.01, "C3": 0.56, "C4": -0.01, "C5": -0.04, "C6": 0.57, "C7": -0.02, "H1": 0.05, "H2": 0.04, "H3": 0.07, "H4": 0.1}, "mean_basin_volumes_Å3": {"C": 9.8, "H": 6.6, "N": 16.4}}, "ground_state": {"method": "r²SCAN+rVV10", "program": "our DFT code", "energy_above_hull_meV_per_atom": 190, "magnetic_order": "none"}, "notes_on_the_results": {"notes": ["The remaining notes are on the crystal's structure and ground state.", "Its volume ends 5% smaller than in the measured structure from which it began. The calculation leaves out thermal and zero-point expansion."]}, "run_times": {"this_property": ["Our DFT code, r²SCAN+rVV10 single point with Bader charges (48 atoms, 96 k-points): 22 s on 16 vCPUs (AMD EPYC)."]}}